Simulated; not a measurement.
{"formula": "Ba3Te2O9", "space_group": "P6_3/mmc", "property": "Seebeck coefficient against doping and temperature", "of": {"carriers": "holes"}, "method": {"name": "Boltzmann equation at a constant relaxation time, on HSE06's bands with spin–orbit coupling, as our own script fitted them to its levels and r²SCAN's", "program": "The DFT code and BoltzTraP2 26.3.1", "known_error": "In our only tests with gaps over 1 eV in r²SCAN, on three oxides and TiCoSb, whose gaps reach 2.2 eV, it fell short of all 14 measured coefficients, typically by a third. Our checks add no k-points between the lines that a note describes, so a value can occasionally be off by several times what they show, above all where many bands cross near an edge, as in a supercell."}, "notes": ["Each mass is that of one parabolic band with as many holes and the same conductivity or Seebeck coefficient.", "The values without an axis are for grains of all orientations side by side.", "While one sign of carrier conducts, the coefficient depends on how the relaxation time changes with energy, and not on its length. The second set of values has scattering in proportion to the density of states, which in doped crystals missed measurements by more, nearly always falling short, and sometimes had the wrong sign.", "Doping only moves the Fermi level in the static crystal's bands, which is crude at 10²¹ per cm³. Phonon drag and polarons are left out, and whether the crystal can be so doped or so heated isn't calculated.", "The remaining notes are on the crystal's structure and ground state.", "The gap in r²SCAN is typically 20 to 30% too narrow, by our tests."], "caution": "Some of these results are doubtful; see the notes after them.", "values": {"net_doping_per_cm3": [1e+18, 1e+19, 1e+20, 1e+21], "seebeck_coefficient_microvolt_per_K": {"300 K": [659, 462, 277, 122], "600 K": [764, 566, 369, 179], "900 K": [814, 616, 418, 223]}, "seebeck_coefficient_with_scattering_by_density_of_states_microvolt_per_K": {"300 K": [544, 347, 161, 45], "600 K": [671, 473, 278, 105], "900 K": [740, 541, 344, 156]}, "seebeck_coefficient_by_axis_microvolt_per_K": {"a": {"300 K": [654, 457, 273, 122], "600 K": [763, 565, 368, 179], "900 K": [815, 616, 419, 225]}, "c": {"300 K": [669, 472, 285, null], "600 K": [null, null, null, null], "900 K": [null, null, null, null]}}, "conductivity_over_relaxation_time_1e18_per_ohm_m_s": {"300 K": [0.01, 0.1, 0.99, 8.3], "600 K": [0.0067, 0.067, 0.66, 5.8], "900 K": [0.0047, 0.047, 0.46, 4.2]}, "conductivity_over_relaxation_time_by_axis_1e18_per_ohm_m_s": {"a": {"300 K": [0.01, 0.1, 0.99, 8.1], "600 K": [0.0067, 0.067, 0.66, 5.7], "900 K": [0.0047, 0.046, 0.46, 4.2]}, "c": {"300 K": [0.01, 0.1, 0.98, null], "600 K": [null, null, null, null], "900 K": [null, null, null, null]}}, "fermi_level_below_the_valence_band_top_eV": {"300 K": [-0.12, -0.06, 0.0, 0.08], "600 K": [-0.33, -0.21, -0.09, 0.04], "900 K": [-0.56, -0.39, -0.21, -0.02]}, "conductivity_mass_in_electron_masses": {"300 K": [2.7, 2.8, 2.9, 3.4], "600 K": [4.2, 4.2, 4.3, 4.9], "900 K": [6.0, 6.0, 6.1, 6.7]}, "seebeck_mass_in_electron_masses": {"300 K": [3.6, 3.6, 3.9, 4.6], "600 K": [4.1, 4.1, 4.1, 4.0], "900 K": [4.0, 4.0, 4.0, 3.9]}, "highest_power_factor_over_relaxation_time_1e10_W_per_m_K2_s": {"300 K": 13, "600 K": 18, "900 K": 21}, "doping_at_that_power_factor_per_cm3": {"300 K": 7e+20, "600 K": 1e+21, "900 K": 1e+21}, "seebeck_coefficient_at_that_power_factor_microvolt_per_K": {"300 K": 148, "600 K": 182, "900 K": 223}, "gap_of_these_bands_eV": 4.5}, "structure": {"cell": {"a": 5.88, "c": 14.359}, "sites": [["Ba", "2c", "1/3", "2/3", 0.25], ["Ba", "4f", "1/3", "2/3", 0.5608], ["Te", "4e", 0, 0, 0.1495], ["O", "6h", 0.8572, 0.7144, 0.25], ["O", "12k", 0.1634, 0.3268, 0.0911]], "relaxed_in": "r²SCAN", "starting_structure": "a measured one from the Crystallography Open Database"}, "ground_state": {"method": "r²SCAN", "program": "dft", "energy_above_hull_meV_per_atom": 0, "magnetic_order": "none"}, "notes_on_the_results": {"notes": ["The bands are r²SCAN's, corrected by a fit to HSE06's own levels at 33 k-points. Near the edges the fit misses a point that is left out of it by about 5 meV, on average.", "The bands have a gap of 4.50 eV, against a gap of 3.41 eV in r²SCAN with spin–orbit coupling.", "The sums count the calculated bands' states within 1.2 eV of the band edges, with BoltzTraP2's limit on the Fermi function's argument (fd._FD_XMAX) set to 60. For the second set, our script finds the mean squared velocity at each energy in bins of 0.005 meV, on up to eight randomly shifted k-meshes.", "BoltzTraP2 interpolated the bands from 91 k-points that symmetry leaves distinct, and misses further points near the edges by about 2 meV. The crystal's lattice planes lie up to 14.4 Å apart, so each k-point near a band edge was put on a line of 12 across the zone, at right angles to those planes. As a check, the sums were repeated with lines of half as many, and with a Fourier series that is smoother from one line to the next, each time with other random shifts. That changes the given tables of Seebeck coefficients and conductivities by 5% or less, with a coefficient's size taken as at least 86 μV/K and at most 500. Any that it changes by over 5%, or doesn't give, is null, as is an axis's coefficient wherever its conductivity is. So is any mass or power factor that rests on one, or itself changes by over 10%, or whose best doping isn't settled.", "The highest power factor is sought among the dopings of 10¹⁷ to 10²¹ per cm³ that give the coefficient the carriers' own sign, and leave the Fermi level within 0.5 eV of the gap. At 900 K it is still rising at one of those limits."]}, "run_times": {"this_property": ["r²SCAN+SOC single point with band energies, 4 runs (28 atoms, 32 k-points): from 13 s (bands at 3 k-points) to 57 s (bands at 41 k-points) on 16 vCPUs (AMD EPYC), summing to 1.9 min.", "Gaussian-process model of a hybrid's correction to the bands, 3 runs: 1 to 2 s each on 4 vCPUs (AMD EPYC), summing to 4 s.", "HSE06+SOC single point with band energies, 5 runs (28 atoms, 18 k-points, light settings): from 2.1 min (bands at 4 k-points) to 2.6 min (bands at 6 k-points) on 32 vCPUs (AMD EPYC), summing to 12 min.", "r²SCAN+SOC single point with band energies (28 atoms, 32 k-points, bands at 65 k-points): 3.6 min on 16 vCPUs (Intel Xeon).", "BoltzTraP2, band interpolation and Boltzmann transport, 3 runs (28 atoms, 28 bands): from 22 s (91 irreducible k-points) to 28 s (58 irreducible k-points) on 4 vCPUs (AMD EPYC), summing to 75 s.", "Together these used 8.0 vCPU-hours."]}}